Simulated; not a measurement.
{"property": "how strain changes a point defect's energies", "host": "rock-salt ZrN", "formula": "ZrN", "defect": "Y on a site of Zr", "symbol": "Y_Zr", "method": "Plane-wave PAW DFT, in a supercell of 128 sites with 6×6×6 k-points, Methfessel–Paxton smearing of 0.2 eV and the defect's own symmetry, at 0 K and without vibrations, dispersion or spin–orbit coupling. It started on that site and was rattled and relaxed, and no other site was searched. PBEsol relaxed the atoms to 0.005 eV/Å without strain, and to 0.01 at each strain of the series. r²SCAN and RPBE each moved the atoms again, without strain. Each method has its own lattice and elastic constants, and its cutoff's middle is 510 eV in PBEsol, 570 eV in r²SCAN and 510 eV in RPBE. Each relaxed cell was searched for lower electronic states of that symmetry. A strained one starts from the unstrained structure and magnetic order, so another form may come lower under strain. Dipoles come from the stress less the perfect supercell's, averaged over the defect's own symmetry.", "known_error": "On about 4×4×4 k-points the main method (PBEsol, or RPBE in Fe, Co and Ni) missed 63 measured volumes of solutes and vacancies in elemental metals by just over 25% of their mean size on average, with every clear sign right, which narrowly fails a mark that was set beforehand. It was worst in iron and for both vacancies that were checked, whose contractions came out about twice the measured ones. No compound was checked. The series' departures from straight lines depend on the k-mesh, and are unsure.", "definitions": "Strain and stress are positive in tension. The conventional cell's a lies along x and its b in the plane of x and y, and tensors are listed as xx, yy, zz, yz, xz and xy. The elastic dipole is minus the formation energy's slope in the strain, with the atoms' chemical potentials fixed. The relaxation volume is that energy's slope in the pressure, where 1 Å³ is 6.24 meV/GPa. It's the crystal's change of volume at a fixed number of sites. An atom's listed neighbours are only its nearest, and may leave out bonds that are over about a tenth longer. Under biaxial strain the crystal is a film on the named plane with a free face, and under uniaxial stress a bar along the named direction with free sides, both by linear elasticity.", "notes": [], "host_crystal": {"space_group": "Fm-3m", "a_b_c_Å": {"PBEsol": [4.552, 4.552, 4.552], "r²SCAN": [4.586, 4.586, 4.586], "RPBE": [4.619, 4.619, 4.619]}, "volume_per_atom_Å3": {"PBEsol": 11.79, "r²SCAN": 12.06, "RPBE": 12.32}, "bulk_modulus_GPa": {"PBEsol": 269, "r²SCAN": 262, "RPBE": 237}, "elastic_constants_in_PBEsol_GPa": {"C11": 582, "C12": 112, "C44": 124}}, "structure_in_PBEsol": {"point_group_within_0.04_Å": "m-3m", "in_words": "One Y has 6 N at 2.33 Å, and lies on a site of Zr, which in the perfect crystal has 6 neighbours at a mean 2.28 Å.", "nearest_atoms_Å": ["Y 0.00 0.00 0.00", "N 2.33 0.00 0.00", "N 0.00 0.00 -2.33", "N 0.00 0.00 2.33", "N 0.00 -2.33 0.00", "N 0.00 2.33 0.00", "N -2.33 0.00 0.00"]}, "Bader_charges_and_volumes_in_PBEsol": "Y +1.70 e and 12.0 Å³; the perfect host's N -1.87 e and 12.0 Å³; the perfect host's Zr +1.87 e and 11.6 Å³", "elastic_dipole_eV": {"PBEsol": [6.5, 6.5, 6.5, 0.0, 0.0, 0.0], "r²SCAN": [6.7, 6.7, 6.7, 0.0, 0.0, 0.0], "RPBE": [6.3, 6.3, 6.3, 0.0, 0.0, 0.0]}, "relaxation_volume_Å3": {"PBEsol": 3.9, "r²SCAN": 4.1, "RPBE": 4.3}, "slopes_of_the_formation_energy": {"meV_per_%_of_biaxial_strain": {"(0 0 1)": {"PBEsol": -106, "r²SCAN": -105, "RPBE": -99}}, "meV_per_%_of_strain_under_uniaxial_stress": {"[1 0 0]": {"PBEsol": -44, "r²SCAN": -43, "RPBE": -41}}}, "agreement_of_the_methods": "Each of the defect's volumes and slopes has 3 methods. Of the 3 that aren't close to zero, they agree on every sign, and their range is a median 8% of the largest size.", "series_in_PBEsol": {"hydrostatic_pressure": {"volume_change_%": [-1.5, 0.0, 1.5], "pressure_GPa": [4.17, 0.0, -3.89], "defect": {"change_in_formation_energy_meV": [99, 0, -97], "mean_distance_from_Y_to_its_6_nearest_N_Å": [2.32, 2.332, 2.345]}}, "biaxial_strain_on_(0 0 1)": {"strain_%": [-2.0, -1.0, 0.0, 1.0, 2.0], "stress_GPa": [-14.84, -6.95, 0.0, 6.1, 11.43], "volume_change_per_unit_strain": 1.61, "defect": {"change_in_formation_energy_meV": [222, 108, 0, -104, -204], "mean_distance_from_Y_to_its_6_nearest_N_Å": [2.306, 2.319, 2.332, 2.346, 2.359]}}, "uniaxial_stress_along_[1 0 0]": {"strain_%": [-1.0, 0.0, 1.0], "stress_GPa": [-5.77, 0.0, 5.15], "volume_change_per_unit_strain": 0.68, "defect": {"change_in_formation_energy_meV": [45, 0, -43], "mean_distance_from_Y_to_its_6_nearest_N_Å": [2.327, 2.332, 2.338]}}}, "run_times": ["PBEsol relaxation, in the DFT code (128 atoms): 151 s on 32 vCPUs (Intel Xeon).", "PBEsol relaxation and search for lower states of the perfect supercell, in the DFT code (128 atoms): 114 s on 32 vCPUs (Intel Xeon).", "PBEsol relaxation and search for lower states, in the DFT code (128 atoms): 502 s on 32 vCPUs (Intel Xeon).", "PBEsol relaxations and searches for lower states under strain of the perfect supercell, in the DFT code, 3 runs (128 atoms): 236 to 870 s each on 32 vCPUs (AMD EPYC, Intel Xeon).", "PBEsol relaxations and searches for lower states under strain, in the DFT code, 3 runs (128 atoms): 845 to 3,000 s each on 32 vCPUs (AMD EPYC, Intel Xeon).", "r²SCAN relaxation and search for lower states of the perfect supercell, in the DFT code (128 atoms): 167 s on 32 vCPUs (Intel Xeon).", "r²SCAN relaxation and search for lower states, in the DFT code (128 atoms): 909 s on 32 vCPUs (Intel Xeon).", "RPBE relaxation and search for lower states of the perfect supercell, in the DFT code (128 atoms): 165 s on 32 vCPUs (Intel Xeon).", "RPBE relaxation and search for lower states, in the DFT code (128 atoms): 303 s on 32 vCPUs (AMD EPYC)."]}